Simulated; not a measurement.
{"material": "amorphous Er₀.₆Al₀.₄O₁.₀₉N₀.₂₇ on GaN", "family": "amorphous insulators on GaN and silicon carbide", "design": {"channel": "GaN", "host": "Er", "guest": "Al", "share": 0.4, "nitrogen": 0.2}, "what": "one cell of amorphous Er₀.₆Al₀.₄O₁.₀₉N₀.₂₇", "formula": "Al19Er28N13O51", "method": "Quenched from the melt with the learned potential PET-MAD, which also gave the vibrations, and relaxed with its cell in r²SCAN (our DFT code). The gap with vibrations is from one snapshot, so its difference from the gap at rest is noisy. A gap is at Γ. It passes over one filled level for every 20 anions, and up to as many empty ones that are spread over fewer than ten atoms. The optical permittivity is from r²SCAN in VASP.", "check_against_measurements": {"summary": "Barriers for holes were compared with 18 photoemission values from three groups, mostly of simple oxides on GaN. A change of insulator within one group's values was 0.63 eV off, against 1.03 eV for predicting no change, but among the metal oxides alone it was hardly better than predicting no change. Barriers for electrons failed the same check (1.6 eV off, no better than no change), and oxynitrides, the interface's own dipole and the other properties are unchecked.", "properties": {"barrier for holes": {"bar": "missed, with an error in a change of 0.63 eV, where 0.5 was allowed and predicting no change gives 1.03", "least_change_taken_as_resolved": "0.65 eV"}}, "failed": {"barrier for electrons": "an error in a change of 1.63 eV, against a bar of 0.50 and 1.60 for predicting no change"}}, "known_limit": "Against 12 measured cases on GaN and SiC, ten of this method's conduction edges were within about 0.8 eV, as often high as low. MgO's was about 3 eV too low, and that of an oxide of Al and Ti 1.5 eV too high. So a change in the barrier for electrons between insulators was no better than predicting none. Where our DFT code holds a lanthanide's 4f shell in the core, it uses pslibrary's PAW files with an added f projector. That projector was set by agreement with VASP, so a repeat in VASP isn't wholly independent.", "caveats": ["The learned potential treated Er as Y. DFT has Er with its 4f shell in the core, so the edges leave out any 4f levels.", "By our own rule, a cell is partly crystallised if its cations' strongest Bragg peak is over half a perfect crystal's. Glassy ones have 0.15 to 0.4 of it, and some lie between.", "The hybrid's gaps of these glasses can miss those of real films by about 2 eV either way. Silica's is 9.9 eV against a measured 8.9 (Afanas'ev and Stesmans, 2000), and MgO's barriers on GaN are 2.3 eV for holes and 0.1 for electrons, against a measured 1.2 and 2.8 (Supardan and colleagues, 2019)."], "quench_ps": 13.8, "partly_crystallised": false, "density_g_cm3": 7.08, "optical_permittivity_zz": 3.885, "gap_ev": {"r2scan": 3.266, "hse06": 4.068, "dielectric_dependent_pbe0": 4.854, "dielectric_dependent_pbe0_with_vibrations": 4.705}, "cations": {"Al": {"anions_around": 4.105, "median_bond_angstrom": 1.824}, "Er": {"anions_around": 6.679, "median_bond_angstrom": 2.305}}, "largest_force_left_ev_angstrom": 0.039, "structure_from_learned_potential": {"lattice_angstrom": [[11.493, 0.0, 0.0], [0.0, 11.493, 0.0], [0.0, 0.0, 11.493]], "sites_fractional": [["O", 0.4761, 0.6139, 0.5872], ["Al", 0.7736, 0.5198, 0.8709], ["O", 0.6688, 0.6947, 0.3797], ["N", 0.1577, 0.9456, 0.21], ["Al", 0.3286, 0.6687, 0.8504], ["O", 0.7173, 0.2382, 0.7427], ["Al", 0.8608, 0.3729, 0.4168], ["O", 0.2563, 0.0752, 0.4259], ["O", 0.9891, 0.3847, 0.5272], ["Er", 0.0175, 0.0543, 0.8247], ["O", 0.2513, 0.6404, 0.7192], ["Er", 0.4762, 0.1355, 0.9314], ["O", 0.4868, 0.8155, 0.1039], ["Er", 0.2152, 0.0838, 0.0549], ["O", 0.9292, 0.2375, 0.8784], ["O", 0.7908, 0.5929, 0.1891], ["O", 0.7638, 0.4268, 0.5939], ["Er", 0.5113, 0.7006, 0.2626], ["Al", 0.2556, 0.2492, 0.7782], ["O", 0.9041, 0.9807, 0.1209], ["O", 0.5583, 0.0734, 0.1895], ["Al", 0.8231, 0.918, 0.2411], ["Al", 0.4872, 0.4085, 0.8909], ["Er", 0.5985, 0.6725, 0.754], ["Er", 0.1195, 0.3743, 0.1928], ["O", 0.0587, 0.2184, 0.0933], ["N", 0.9981, 0.7604, 0.0772], ["O", 0.8896, 0.8482, 0.5354], ["Al", 0.3875, 0.835, 0.9882], ["Er", 0.9172, 0.1739, 0.2177], ["O", 0.5958, 0.8568, 0.6819], ["O", 0.348, 0.8812, 0.6143], ["Er", 0.3599, 0.4612, 0.6621], ["N", 0.5335, 0.33, 0.0287], ["O", 0.5422, 0.3752, 0.5946], ["Er", 0.4107, 0.06, 0.3114], ["O", 0.0154, 0.1429, 0.6426], ["Er", 0.6279, 0.5187, 0.4795], ["N", 0.1683, 0.1809, 0.8896], ["Er", 0.1946, 0.9893, 0.6004], ["O", 0.8048, 0.447, 0.003], ["Er", 0.9517, 0.5689, 0.0801], ["Er", 0.6871, 0.028, 0.7545], ["N", 0.3061, 0.4468, 0.1492], ["O", 0.8271, 0.2321, 0.4782], ["O", 0.7625, 0.6735, 0.8962], ["N", 0.8066, 0.0399, 0.3297], ["Er", 0.185, 0.7233, 0.2223], ["Er", 0.816, 0.8269, 0.9935], ["O", 0.343, 0.3281, 0.5103], ["O", 0.9977, 0.6194, 0.6137], ["O", 0.03, 0.6957, 0.8507], ["O", 0.4883, 0.0462, 0.7528], ["Al", 0.1353, 0.031, 0.3425], ["Er", 0.6957, 0.8361, 0.5207], ["O", 0.7109, 0.3807, 0.3583], ["O", 0.8602, 0.5535, 0.4301], ["N", 0.3683, 0.5184, 0.8882], ["O", 0.3651, 0.9877, 0.9903], ["O", 0.0977, 0.938, 0.9679], ["N", 0.6274, 0.4693, 0.819], ["O", 0.1158, 0.7273, 0.4101], ["Er", 0.0678, 0.5367, 0.4341], ["Al", 0.4526, 0.8965, 0.7271], ["Er", 0.9016, 0.0583, 0.4984], ["O", 0.512, 0.8866, 0.3207], ["Al", 0.2585, 0.5077, 0.0068], ["Er", 0.3459, 0.462, 0.3617], ["Al", 0.6545, 0.3719, 0.6958], ["N", 0.2535, 0.7198, 0.9969], ["O", 0.7364, 0.0185, 0.5797], ["O", 0.0682, 0.9476, 0.4523], ["O", 0.6557, 0.093, 0.9336], ["O", 0.0708, 0.9101, 0.7154], ["O", 0.5293, 0.5087, 0.2999], ["Al", 0.4023, 0.3272, 0.1158], ["Er", 0.8972, 0.2929, 0.6739], ["Al", 0.8533, 0.5566, 0.6101], ["Er", 0.6844, 0.4294, 0.1765], ["O", 0.2651, 0.1537, 0.6539], ["N", 0.1015, 0.4479, 0.9804], ["O", 0.3389, 0.6722, 0.3314], ["Er", 0.4503, 0.1982, 0.6052], ["N", 0.4142, 0.2889, 0.798], ["O", 0.3395, 0.1938, 0.1587], ["O", 0.1742, 0.383, 0.3645], ["O", 0.7521, 0.2485, 0.1538], ["O", 0.2457, 0.5371, 0.5128], ["O", 0.9384, 0.3644, 0.2787], ["Al", 0.5731, 0.9246, 0.1795], ["Al", 0.9946, 0.8158, 0.4314], ["Al", 0.8076, 0.6563, 0.3243], ["Er", 0.7429, 0.2574, 0.9595], ["N", 0.7456, 0.672, 0.6299], ["O", 0.89, 0.7912, 0.3143], ["O", 0.8466, 0.9292, 0.8341], ["O", 0.0486, 0.1552, 0.3574], ["N", 0.4369, 0.7863, 0.8426], ["O", 0.0766, 0.5669, 0.2272], ["Al", 0.0632, 0.288, 0.9497], ["Al", 0.1066, 0.7757, 0.9535], ["O", 0.1818, 0.3706, 0.7076], ["O", 0.5163, 0.1419, 0.4349], ["Al", 0.038, 0.9108, 0.112], ["Er", 0.0877, 0.5337, 0.7669], ["Er", 0.311, 0.7076, 0.5335], ["Er", 0.9252, 0.7826, 0.7126], ["Er", 0.6757, 0.1786, 0.3452], ["Er", 0.1584, 0.2651, 0.5125], ["O", 0.8887, 0.4846, 0.7668], ["O", 0.7098, 0.8579, 0.156]]}, "structure_after_r2scan": {"lattice_angstrom": [[11.643, -0.269, -0.179], [-0.269, 11.294, 0.235], [-0.179, 0.235, 11.062]], "sites_fractional": [["O", 0.4678, 0.6154, 0.5749], ["Al", 0.7708, 0.5252, 0.8541], ["O", 0.6708, 0.6823, 0.3643], ["N", 0.1554, 0.9458, 0.2193], ["Al", 0.3276, 0.6768, 0.8523], ["O", 0.7157, 0.2396, 0.7468], ["Al", 0.8405, 0.3795, 0.4048], ["O", 0.2678, 0.0516, 0.4414], ["O", 0.0064, 0.4111, 0.5653], ["Er", 0.0191, 0.0585, 0.8312], ["O", 0.249, 0.6454, 0.7145], ["Er", 0.4921, 0.1375, 0.9321], ["O", 0.4835, 0.8339, 0.116], ["Er", 0.2251, 0.0895, 0.0665], ["O", 0.934, 0.2345, 0.8713], ["O", 0.7972, 0.5926, 0.1649], ["O", 0.7587, 0.4191, 0.5805], ["Er", 0.5055, 0.698, 0.2627], ["Al", 0.2599, 0.2478, 0.7888], ["O", 0.9075, 0.9877, 0.1238], ["O", 0.5704, 0.0762, 0.2145], ["Al", 0.8344, 0.9129, 0.2485], ["Al", 0.4903, 0.4119, 0.895], ["Er", 0.5838, 0.669, 0.734], ["Er", 0.1058, 0.3868, 0.1847], ["O", 0.053, 0.2205, 0.1021], ["N", 0.9887, 0.7768, 0.0533], ["O", 0.8794, 0.8586, 0.5548], ["Al", 0.388, 0.8482, 0.9866], ["Er", 0.9195, 0.174, 0.2353], ["O", 0.5981, 0.8606, 0.6674], ["O", 0.3474, 0.8758, 0.6149], ["Er", 0.3562, 0.4641, 0.6623], ["N", 0.5369, 0.3347, 0.0404], ["O", 0.5356, 0.3703, 0.5894], ["Er", 0.4152, 0.046, 0.3243], ["O", 0.0115, 0.1452, 0.6504], ["Er", 0.6161, 0.5109, 0.4677], ["N", 0.168, 0.1862, 0.9015], ["Er", 0.1995, 0.9744, 0.6237], ["O", 0.8097, 0.4399, 0.9846], ["Er", 0.9582, 0.584, 0.0378], ["Er", 0.6865, 0.0299, 0.7448], ["N", 0.2995, 0.4275, 0.1482], ["O", 0.8474, 0.2367, 0.4758], ["O", 0.7825, 0.6803, 0.8868], ["N", 0.8093, 0.0302, 0.3379], ["Er", 0.1813, 0.7361, 0.2118], ["Er", 0.8104, 0.8354, 0.9974], ["O", 0.3299, 0.3302, 0.5123], ["O", 0.9837, 0.6566, 0.5846], ["O", 0.0294, 0.6732, 0.8512], ["O", 0.4954, 0.0496, 0.7471], ["Al", 0.1392, 0.0179, 0.362], ["Er", 0.6935, 0.8406, 0.502], ["O", 0.6956, 0.3684, 0.3476], ["O", 0.8574, 0.5449, 0.4189], ["N", 0.3737, 0.522, 0.8861], ["O", 0.3659, 0.0032, 0.9861], ["O", 0.1078, 0.9596, 0.9754], ["N", 0.6224, 0.4757, 0.8093], ["O", 0.1199, 0.7258, 0.4053], ["Er", 0.0609, 0.5358, 0.4166], ["Al", 0.4608, 0.8972, 0.7209], ["Er", 0.9122, 0.049, 0.5072], ["O", 0.5371, 0.8748, 0.3464], ["Al", 0.2602, 0.4858, 0.9961], ["Er", 0.3296, 0.4638, 0.3597], ["Al", 0.6499, 0.37, 0.6926], ["N", 0.2502, 0.7445, 0.9845], ["O", 0.7282, 0.0417, 0.561], ["O", 0.071, 0.9296, 0.4815], ["O", 0.6639, 0.0805, 0.9359], ["O", 0.0833, 0.8888, 0.7619], ["O", 0.5072, 0.5058, 0.3052], ["Al", 0.4106, 0.3224, 0.1336], ["Er", 0.8918, 0.293, 0.6681], ["Al", 0.846, 0.5599, 0.5929], ["Er", 0.6978, 0.4153, 0.1541], ["O", 0.2554, 0.1483, 0.6659], ["N", 0.1028, 0.4488, 0.966], ["O", 0.332, 0.6753, 0.321], ["Er", 0.4341, 0.1982, 0.605], ["N", 0.4172, 0.2879, 0.8028], ["O", 0.3562, 0.1822, 0.1838], ["O", 0.1576, 0.3843, 0.3645], ["O", 0.7701, 0.2444, 0.1455], ["O", 0.233, 0.5357, 0.5137], ["O", 0.9361, 0.3706, 0.2839], ["Al", 0.5883, 0.9287, 0.1968], ["Al", 0.9926, 0.7888, 0.4703], ["Al", 0.8051, 0.6527, 0.3057], ["Er", 0.7674, 0.2422, 0.9548], ["N", 0.7336, 0.665, 0.6189], ["O", 0.8942, 0.7841, 0.3293], ["O", 0.8459, 0.936, 0.8271], ["O", 0.0544, 0.1418, 0.3808], ["N", 0.4492, 0.7893, 0.8471], ["O", 0.0737, 0.5757, 0.2059], ["Al", 0.0653, 0.2881, 0.9497], ["Al", 0.1061, 0.8007, 0.9179], ["O", 0.1916, 0.3714, 0.7139], ["O", 0.5122, 0.1347, 0.4511], ["Al", 0.0371, 0.9192, 0.1096], ["Er", 0.0867, 0.533, 0.7381], ["Er", 0.3003, 0.7104, 0.52], ["Er", 0.8994, 0.7681, 0.7327], ["Er", 0.6792, 0.1572, 0.3804], ["Er", 0.1469, 0.273, 0.5284], ["O", 0.8847, 0.4984, 0.7508], ["O", 0.7139, 0.8555, 0.1632]]}, "run_times": ["r²SCAN and HSE06 on the channel's crystal in our DFT code (4 atoms): 11 s on 16 vCPUs (Intel Xeon).", "melt, quench and vibrations of the glass with PET-MAD, 6 runs (111 atoms): 1,157 to 2,436 s each on 4 vCPUs (AMD EPYC, Intel Xeon).", "r²SCAN relaxation of the glass in our DFT code, 6 runs (111 atoms): 177 to 427 s each on 16 vCPUs (AMD EPYC, Intel Xeon).", "levels of the glass in our DFT code, once with HSE06 and twice with dielectric-dependent PBE0, 6 runs (111 atoms): 336 to 546 s each on 16 vCPUs (Intel Xeon).", "melt and quench of the insulator on the channel with PET-MAD, 10 runs (294 atoms): 498 to 1,694 s each on 16 vCPUs (AMD EPYC, Intel Xeon).", "r²SCAN relaxation of the stack in our DFT code, 10 runs (384 atoms): 398 to 1,455 s each on 16 vCPUs (Intel Xeon)."]}